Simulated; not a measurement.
{"formula": "La3Mg3IrAu2", "space_group": "P-62m", "property": "Mössbauer parameters", "of": {"nucleus": "193Ir"}, "method": {"name": "r²SCAN", "program": "dft", "known_error": "These runs use's own PAW data, which differ from the ground state's."}, "notes": ["Spin–orbit coupling is left out, which can move the gradients at and beside Ir and Au. In our tests it moved some heavy elements' by next to nothing, and Bi's in Bi₂Se₃ by over half."], "structure": {"cell": {"a": 7.632, "c": 4.383}, "sites": [["La", "3f", 0.3975, 0, 0], ["Mg", "3g", 0.7704, 0, 0.5], ["Ir", "1a", 0, 0, 0], ["Au", "2d", "1/3", "2/3", 0.5]], "relaxed_in": "r²SCAN", "starting_structure": "a calculated one from the Open Quantum Materials Database"}, "values": {"sites": {"Ir": {"isomer_shift_mm_per_s": 1.67, "quadrupole_splitting_mm_per_s": -1.68, "Vzz_1e21_V_per_m2": -10.9, "asymmetry": 0, "Vzz_axis": "along c"}}}, "ground_state": {"method": "r²SCAN", "program": "dft", "energy_above_hull_meV_per_atom": 26, "magnetic_order": "none"}, "notes_on_the_results": {"notes": ["The parameters are for atoms at rest. Velocities are for the γ ray of 73 keV. The splitting has the sign of eQVzz, for the ground level's tabulated quadrupole moment Q of +751 mb (Stone, IAEA, INDC(NDS)-0833, 2021).", "By Löwdin's projections in the DFT code, Ir's d orbitals hold 8.45 electrons, and dxy + dx²−y² − (dxz + dyz)/2 − dz² is −0.12, with z along the axis of Vzz. These counts move charge from anions to cations, so they compare only between sites with like neighbours, and to about 0.03 electron. A positive imbalance makes Vzz more positive, but uneven p orbitals, which aren't counted, often outweigh it.", "The isomer shift is against Ir metal, from the density at the nucleus by a straight line that is fitted to the measured shifts of 7 sites. So few sites make the known error itself unsure, and five of them are complex ions, which we calculated in salts of our own choice."]}, "run_times": {"this_property": ["r²SCAN single point with electric field gradients (9 atoms, 2,299 k-points): 93 s on 4 vCPUs (Intel Xeon).", "r²SCAN single point with electric field gradients on a coarser k-mesh as a check (9 atoms, 1,215 k-points): 72 s on 4 vCPUs (Intel Xeon).", "r²SCAN single point (9 atoms, 539 k-points): 66 s on 4 vCPUs (Intel Xeon).", "Together these used 15 vCPU-minutes."]}}